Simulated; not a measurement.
{"formula": "Li2IrO3", "space_group": "C2/c", "property": "band gap under pressure", "method": {"name": "r²SCAN, from cells of slightly less and more volume with the shape and atoms relaxed, at 0 K", "program": "dft", "known_error": "In our tests of r²SCAN on nine mostly stiff crystals without moments, the gap's dE/d ln V was on average 1.0 eV from the measured one and its dE/dP 7 meV per GPa, though a soft crystal's error per GPa can be many times that."}, "notes": ["The slopes leave out spin–orbit coupling, which can change them."], "caution": "Some of these results are doubtful; see the notes after them.", "structure": {"cell": {"a": 5.875, "b": 8.089, "c": 9.289, "beta": 105.73}, "sites": [["Li", "8f", 0.0723, 0.1171, 0.4065], ["Li", "8f", 0.2453, 0.1396, 0.7444], ["Ir", "8f", 0.0762, 0.3888, 0.9234], ["O", "8f", 0.0835, 0.3621, 0.4118], ["O", "8f", 0.1019, 0.1423, 0.9203], ["O", "8f", 0.2265, 0.3909, 0.7537]], "relaxed_in": "r²SCAN", "starting_structure": "a calculated one from the Materials Project"}, "values": {"gap_slope_with_pressure_meV_per_GPa": 2.5, "gap_slope_with_log_volume_eV": -0.34, "least_direct_gap_slope_with_log_volume_eV": -1.06, "hydrostatic_bulk_modulus_GPa": 135}, "measured": ["Measured on Li2IrO3 (C2/m): bulk modulus 106 GPa (single crystal, synchrotron single-crystal XRD to 3.8 GPa)."], "ground_state": {"method": "r²SCAN", "program": "dft", "energy_above_hull_meV_per_atom": 0, "band_gap_eV": 0.62, "band_gap_with_spin_orbit_eV": 0.57, "magnetic_order": "none"}, "notes_on_the_results": {"notes": ["With 2% less and more volume (steps of 0.02 in ln V), and the shape and atoms relaxed, the pressure changes by +2.86 and −2.54 GPa, which is a bulk modulus of 135 GPa. Each 1% of volume changes a by 0.49%, b by 0.24% and c by 0.24%, and the angles too.", "The r²SCAN gap changes by +6 meV when squeezed and by −8 meV when stretched, so dE/d ln V is −0.34 eV and dE/dP is 2.5 meV per GPa.", "The least direct gap changes by +20 meV when squeezed and by −22 meV when stretched, so its dE/d ln V is −1.06 eV and its dE/dP is 7.8 meV per GPa.", "A slope of under 1 eV in the volume is within the method's error, so even its sign is unsure.", "The remaining notes are on the crystal's structure and ground state.", "The crystal's relaxation began in space group Fddd with 24 atoms in the primitive cell, and didn't keep that symmetry.", "In our tests on compounds of Rh, Ir, Pd, Pt or Au with oxygen or a halogen, so narrow a gap in r²SCAN was typically 45 to 65% narrower than HSE06's, which may itself be too wide."]}, "run_times": {"this_property": ["r²SCAN relaxation in a fixed cell, 7 runs (24 atoms, 180 k-points): from 82 s (9 steps) to 3.2 min (6 steps) on 4 vCPUs, summing to 15 min.", "r²SCAN single point with band energies, 3 runs (24 atoms, bands at 54 k-points): from 22 s to 33 s (both of those: 120 k-points) on 4 vCPUs (Intel Xeon), summing to 79 s.", "Together these used 65 vCPU-minutes."]}}